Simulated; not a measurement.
{"film": "amorphous In–Ga–Zn oxide (In:Ga:Zn = 1:4:1)", "defect": "an oxygen vacancy", "series": "Oxygen vacancies in amorphous In–Ga–Zn oxide (In:Ga:Zn = 1:4:1), from site to site", "method": "Plane-wave PAW DFT in our DFT code, at the one k-point (¼, ¼, ¼) and at the film's own fixed lattice. r²SCAN found the structures, with the middle of a smooth cutoff at 330 eV in the searches and then at 540 eV. HSE06, DD-PBE0 and HISS are single points at those structures, at 510 eV. DD-PBE0 has 1/ε∞ = 0.294 of exact exchange, by the film's calculated ε∞, and HISS is a double range-separated hybrid. An even number of electrons was relaxed without spin, and then tested for a lower magnetic state in r²SCAN, but in the hybrids only at saddles with a narrow gap. \"HSE06, relaxed\" is no single point, but has each structure converged again in HSE06. At each charge DFT relaxed starting structures about the site, and for a full shell that stayed there a learned potential proposed more. The lowest form at the site was taken, which needn't be the lowest in the cell. Where hops were searched, it then settled, step by step, into any lower minimum that it reaches with its electrons kept, either over less than 0.2 eV or, if that minimum is no hop away, by a way no higher than its lowest hop. Values are for the settled form unless they say otherwise. A vacancy lies at that O site of the perfect film which is left over when all O are matched to those by the least movement, so it can move while trapped electrons stay on some of the same metals. An ionised one often settles at another site, and its main level then includes that move. Annealing, which wasn't done, would let an ionised one find lower sites and the glass close up further about it, and so raise its levels. A formation energy has the Fermi level at the conduction edge, counts O from ½O₂ and H from ½H₂ at rest, and has Kumagai and Oba's correction for a charge's images. A level (q/q′) is the Fermi level at which those charges tie. Levels are counted from the same method's conduction edge in the perfect cell, with its atoms at rest, so a negative one is in the gap and a positive one in the band. That edge is at Γ, from a 2×2×2 mesh. Electrons that spread over more than a quarter of the atoms are the band's, and give no value. Atoms' shares and charges, lengths and harmonic wavenumbers are r²SCAN's. A free energy adds the ideal gas and three modes for each atom that comes or goes, and no other change in the film's vibrations or edges. To see whether the glass itself had relaxed, each full shell's form was undone, with any missing O put back in the best of up to 25 holes. A form one hop away wasn't, and may include such a gain. It's the end of one of the lowest few hops, and others may end lower. In, Ga and Zn count as bonded to O within 2.65, 2.35 and 2.5 Å, and to H within 2.45, 2.2 and 2.25. A bond to O is broken or made if it passes that by 0.15 Å on both sides. Coordinates are in Å from the O, the vacant site, the H or the middle of two H.", "film's_making": "The film is modelled by 8 cubic, periodic and stoichiometric cells of 174 atoms, with no surface and no hydrogen of their own. A learned potential cooled each from a melt, at 10 K/ps from 1,900 to 700 K, at no pressure. r²SCAN relaxed the cells to zero pressure, though a cube keeps a shear stress of about 1 GPa, and aged them: it put a vacancy (neutral, and +2) or a proton at each O, or a hydride beside each metal atom, relaxed, undid that and relaxed again, and kept any form that was over 0.04 eV lower with no O–O or metal–metal bond. A wider search can still find lower ones. A sputtered or ALD film isn't made so, and its structure may differ.", "known_errors": "At 34 sites r²SCAN's search was repeated with twice the effort and another seed. Of their 60 forms, 49 kept their energy within 0.05 eV. Seven came out lower, by up to 0.4 eV (about 30% of r²SCAN's gap), and four higher, by up to 0.75. Forms in five compositions were relaxed again in cells eight times as large, in r²SCAN at the lower cutoff and with no new search. Some bare vacancies then gave their electrons to the band, and fell by 0.4 to 1.5 eV (30% of r²SCAN's gap or more), so the small cell can hold forms that a film wouldn't. They were all three neutral ones whose filled level lay within 0.3 eV of the conduction edge, three of 13 from there to 0.7, and seven of nine at +1 within 0.6, but none of 13 deeper forms. With electrons kept at the defect, 39 levels moved by 0.05 eV (root mean square; 4% of that gap), and 81 formation energies by 0.06, but 20 others, in which more than five atoms move over 0.5 Å, by 0.18 (15%). At the same structures, 16 r²SCAN levels differed in VASP by 0.04 eV, and 40 formation energies by 0.07 (root mean squares; 3 and 5% of the gap). From each method's conduction edge, 29 levels lay on average 0.57 eV higher in r²SCAN than in the RPA with G₀W₀'s edge, and 0.40 higher in HSE06 (19 and 14% of G₀W₀'s gap). DD-PBE0's and HISS's differed from the RPA's by 2 and 5% of it (root mean squares), though their gaps are 17% wider. Where the ionised vacancy barely stays at its site, how far it settles depends on the search. ", "lab_check": "We found no measured thermodynamic level or formation energy of this defect in an amorphous film, so those and their trends with composition are unchecked. In crystalline ZnO, each method makes the vacancy deep, with no stable +1 charge, as is observed. Its filled level's depth there was 32% (1.0 eV) less than its absorption peak's energy in HSE06, which misses our bar of 0.8 eV, and 9 to 11% less in DD-PBE0 and HISS. With no bar set, 53 neutral vacancies' filled levels in amorphous InGaZnO₄ were compared with the mean optical depths of states in two sorts of transistor, which were put down to vacancies only by comparison with DFT. On average HSE06's were 17 and 31% too shallow, DD-PBE0's 36 and 13% too deep, and HISS's within 15%. HSE06's gap of amorphous InGaZnO₄ is 21% under measured ones, and DD-PBE0's and HISS's are 8 to 9% over.", "cell": {"atoms": "In12 Ga48 Zn12 O102", "side_Å": 13.08, "film's_density_g/cm³": 5.53}, "site": "cell 6, site 126 (Ga2Zn), an O that was chosen at random, apart from its cell's others", "that_O_in_the_perfect_film": {"its_metals_(and_how_many_O_each_has)": "Ga at 1.88 Å (5 O), Ga at 1.94 Å (5 O), Zn at 1.97 Å (4 O)", "Bader_charge_e": -1.33, "electron's_potential_energy_over_the_mean_at_O_eV": 0.31, "atoms_within_3.5_Å_xyz": "O 0.00 0.00 0.00; Ga -1.53 0.40 -1.01; Ga 1.17 -0.47 -1.47; Zn 0.61 1.27 1.37; Ga -1.49 -0.92 1.74; O -0.44 -0.17 -2.57; O -2.63 -0.03 0.55; O 2.56 0.57 -0.65; O -0.57 0.38 2.64; O 1.22 -2.33 -1.27; O -0.99 -2.55 1.11; O -1.71 2.22 -1.38; In 1.06 -3.04 0.75; O 0.44 3.24 0.76; O 2.66 -1.71 1.18; O -2.79 -0.66 -1.99"}, "cell's_gap_eV": {"r²SCAN": 1.68, "HSE06": 2.82, "DD-PBE0": 3.96, "HISS": 3.75, "HSE06, relaxed": 2.9}, "calculated_static_permittivity_in_the_correction": 11.9, "charges": [{"charge": "+2", "starting_structures": "26", "film's_change": {"furthest_move": "Ga by 1.24 Å", "move_over_0.5_Å": "5 Ga, 8 O and 1 Zn", "bonds_broken": "2 In–O, 5 Ga–O and 1 Zn–O", "bonds_made": "2 In–O, 2 Ga–O and 1 Zn–O"}, "atoms_within_3.5_Å_xyz": "Ga -1.69 0.47 -1.09; O -0.25 -0.02 -2.14; Ga 1.43 -0.61 -1.62; O -2.18 0.16 0.64; O 2.38 0.58 -0.58; Ga -1.47 -1.02 1.89; Zn 0.44 1.70 2.08; O -0.48 0.23 2.81; O -0.90 -2.53 1.07; O 1.18 -2.37 -1.21; O -1.77 2.27 -1.39; O 2.57 -1.67 1.25; O 0.41 3.27 0.83; In 1.14 -3.19 0.79", "formation_energy_eV": {"r²SCAN": 3.37, "HSE06": 3.62, "DD-PBE0": 4.6, "HISS": 4.48, "HSE06, relaxed": 3.67}, "of_which_the_images'_correction_in_r²SCAN_eV": 0.32}, {"charge": "+1", "starting_structures": "5, of which 5 gave electrons to the conduction band", "no_form": "r²SCAN found none here, and the hybrids weren't tried."}, {"charge": "0", "starting_structures": "34, of which 6 gave electrons to the conduction band", "trapped_electrons": {"of_the_highest_filled_level": "Ga with 4 O has 23% (and gains 0.78 e), Zn with 3 O has 16% (and gains 0.30 e)", "closest_of_those_metals": "Ga–Zn at 2.73 Å, against 3.32 in the perfect film"}, "film's_change": {"furthest_move": "Ga by 0.35 Å"}, "atoms_within_3.5_Å_xyz": "Ga -1.25 0.44 -0.82; Zn 0.57 1.15 1.09; Ga 1.31 -0.56 -1.66; O 2.36 0.56 -0.59; O -0.27 -0.16 -2.59; Ga -1.58 -0.98 1.85; O -0.53 0.32 2.59; O -2.62 -0.06 0.61; O 1.19 -2.36 -1.27; O -1.00 -2.54 1.10; O -1.63 2.22 -1.42; O -2.60 -0.55 -1.93; In 1.05 -3.08 0.77; O 0.43 3.24 0.75; O 2.65 -1.74 1.18; O 2.31 1.58 1.95", "trapped_electrons'_Kohn–Sham_level_eV": {"r²SCAN": -0.69, "HSE06": -1.24, "DD-PBE0": -2.2, "HISS": -1.68, "HSE06, relaxed": -1.38}, "formation_energy_eV": {"r²SCAN": 4.43, "HSE06": 4.31, "DD-PBE0": 4.43, "HISS": 4.82, "HSE06, relaxed": 4.3}}], "level_(+2/0)_from_the_conduction_edge_eV": {"r²SCAN": 0.53, "HSE06": 0.35, "DD-PBE0": -0.09, "HISS": 0.17, "HSE06, relaxed": 0.31}, "stable_charge_at_the_conduction_edge,_before_any_hop": {"r²SCAN": "+2", "HSE06": "+2", "DD-PBE0": "0", "HISS": "+2", "HSE06, relaxed": "+2"}, "those_methods_agree_on_it": false, "notes": ["At charge +2, it settled further once its search was pooled with another in this cell."], "note_on_the_runs": "A run of rough relaxations has up to four, with the time of all and the steps of the longest.", "run_times": ["rough r²SCAN relaxations of a search, in our DFT code, 45 runs (173 to 174 atoms): 77 to 2,540 s each on 4 vCPUs (AMD EPYC, AMD EPYC 9755, Intel Xeon).", "relaxations with a learned potential, and not DFT, 2 runs (173 atoms): 3 to 5 s each on one shared H100.", "r²SCAN relaxation and single point, in our DFT code, 4 runs (173 to 174 atoms): 341 to 720 s each on 8 vCPUs (AMD EPYC 9755, Intel Xeon).", "single points in HSE06, DD-PBE0, HISS, with the search for lower states, in our DFT code, 2 runs (173 atoms): 66 to 68 s each on one H100.", "HSE06 relaxation and single point, in our DFT code, 2 runs (173 atoms): 24 to 35 s each on one H100.", "the molecule O₂ in each method, in our DFT code (2 atoms): 68 s on one H200.", "r²SCAN force constants by finite differences, in our DFT code (174 atoms): 313 s on 8 vCPUs (Intel Xeon).", "single points in HSE06, DD-PBE0, HISS, with the search for lower states, in our DFT code (174 atoms): 970 s on 16 vCPUs (AMD EPYC).", "HSE06 relaxation and single point, in our DFT code (174 atoms): 1,206 s on 16 vCPUs (Intel Xeon).", "single points in r²SCAN, HSE06, DD-PBE0, HISS, with the search for lower states, in our DFT code (174 atoms): 3,591 s on 32 vCPUs (AMD EPYC).", "single points in HSE06, with the search for lower states, in our DFT code (174 atoms): 40 s on one H100."]}